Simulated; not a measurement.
{"formula": "IrBi2", "space_group": "Pnnm", "property": "optical response and colour of a metal", "method": {"name": "r²SCAN+rVV10", "program": "dft", "known_error": "In our tests on 21 metals, its reflectance near 633 nm missed the measured one by 4 percentage points in the median, but by 19 to 28 in copper, TiN and AuAl₂, and in an earlier test by 38 in VN."}, "notes": ["The spectrum is that of independent particles, without local fields or spin–orbit coupling. The free electrons' damping isn't calculated, but taken as 0.1 eV. The transitions between bands are smeared by 0.1 eV, and their lifetimes, which would smooth peaks and dips, are left out.", "A reflectance is a flat surface's at normal incidence, and the colour is that of its mirror reflection in daylight. They and ε are means over polarisations. The film is free-standing and has that mean ε, and the sunlight is AM1.5G. The sphere is far smaller than the wavelength, and a value for a range is a mean over photon energy.", "The lowest plasmon is taken as the first energy at which ε₁ rises through zero with an ε₂ under 2, or under 5 if that zero is sharp. The strongest peak of energy loss can lie far higher. Over 8 eV ε₁ often grazes zero, so the plasmon can be many eV wide, and another zero could have counted. Its energy hasn't been tested against measurement."], "caution": "The crystal's structure or ground state is in some doubt; see the notes after the results.", "structure": {"cell": {"a": 5.769, "b": 6.82, "c": 3.815}, "sites": [["Ir", "2a", 0, 0, 0], ["Bi", "4g", 0.205, 0.3591, 0]], "relaxed_in": "r²SCAN+rVV10", "starting_structure": "a calculated one from the Open Quantum Materials Database"}, "values": {"unscreened_plasma_energy_of_free_electrons_eV": 4.04, "least_unscreened_plasma_energy_over_polarisations_eV": 3.45, "polarisation_of_plasmon_and_onset": "along c", "lowest_plasmon_eV": 17.53, "interband_onset_eV": null, "reflectance_percent": {"450 nm": 53, "550 nm": 50, "633 nm": 48, "650 nm": 48}, "permittivity_at_633_nm": {"ε1": 12, "ε2": 19}, "interband_ε2": {"0.5 eV": 25, "0.75 eV": 16, "1 eV": 20, "1.25 eV": 18, "1.5 eV": 18, "2 eV": 19, "3 eV": 26, "5 eV": 9.2}, "colour_CIELAB": {"L*": 76, "a*": -1, "b*": -3, "C*": 3}, "sunlight_absorbed_by_an_opaque_piece_percent": 48, "daylight_through_a_10_nm_film_percent": 20, "width_of_hyperbolic_range_eV": 0.0, "absorption_of_a_small_sphere_in_water_um2_per_um3": {"400 to 700 nm": 8.6, "700 to 1350 nm": 5.1}, "mean_interband_ε2_from_800_to_2500_nm": 19}, "ground_state": {"method": "r²SCAN+rVV10", "program": "dft", "energy_above_hull_meV_per_atom": 26, "magnetic_order": "none"}, "notes_on_the_results": {"notes": ["The free electrons' plasma energy is 4.04 eV (4.2 along a, 3.4 along b and 4.5 along c). The plasmon is given for light polarised along c, where the crystal conducts best. That polarisation's ε₁ first rises through zero at 0.90 eV, but with an ε₂ of 12 that is too damped to count as a plasmon. The lowest zero that is sharp, or has little loss, is the plasmon at 17.53 eV.", "Up to 8 eV, the mean ε₂ of the transitions between bands has a local peak of 26 at 3.0 eV. For light polarised along c, the ε₂ of the transitions between bands is already over 1 at 0.3 eV, the lowest energy that is looked at, so no onset is given. A clear window, in which it stays under 1 just above the plasmon, is looked for only where the plasmon lies under 5 eV.", "At 633 nm, depending on the polarisation, it reflects 44% along a, 53% along b and 46% along c, a contrast of 8 points by the unrounded values.", "The absorption of a small sphere of it in water has no strong, clear peak between 0.5 and 5 eV, but rises to 60 μm² per μm³ by 5 eV. The sphere's plasmon needs ε₁ near −3.5 and a small ε₂.", "From 0.53 eV to 0.93 eV, ε₁ is negative for one polarisation and positive for another, and that is the widest of several such stretches. But to count as hyperbolic it has to be larger in size than ε₂ in both, and no such range is 0.05 eV wide. Within that stretch it comes nearest at 0.77 eV, where ε is −15 + 22i along a, 18 + 23i along b and −9.6 + 13i along c.", "The remaining notes are on the crystal's structure and ground state.", "The crystal lies 26 meV per atom above another structure of this formula, one from the Materials Project in space group P2_1/c."]}, "run_times": {"this_property": ["r²SCAN+rVV10 single point with independent-particle optics (6 atoms, 420 k-points, 210-point k-mesh for the optics, 101 bands, k·p interpolation between the k-points): 1.9 min on 4 vCPUs (Intel Xeon)."]}}